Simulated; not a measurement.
{"title": "Diffusion of Al through Ta, by vacancies", "series": ["Al in elemental metals, on the host's site", "Guests in Ta, on the host's site"], "method": "Plane-wave PAW DFT in our DFT code, in a neutral periodic cell of the ideal crystal, of fixed size, at 0 K, with no zero-point energy or spin–orbit coupling. The learned potential PET-OMat-S 1.0 proposed starting structures, and gives none of the values. r²SCAN relaxed them with quicker settings: a 2×2×2 k-mesh, a smearing of 0.2 eV, coarser grids, larger cores for a host's late metals, and plane waves that fade out around 390 eV. r²SCAN's energies are single points at those structures, on a 5×5×5 mesh (interpolated from a coarser one) with that cutoff at 390 eV and a search for lower electronic and magnetic states, and are extrapolated from a smearing of 0.1 eV to none. PBEsol, RPBE and optB86b-vdW gave single points on the coarse mesh, with spin only where r²SCAN has moments and with those structures stretched to each one's own lattice, and take r²SCAN's correction for the mesh. Tantalum has 13 valence electrons.", "search": "The potential found 3 forms and tried 21 paths between them. r²SCAN then made 4 relaxations, screened the saddles that could matter by single points, and made 2 climbing-image elastic bands, from bent starts. No saddle's vibrations were calculated. The search allows one vacancy, within 5.2 Å of the guest, and at most one host atom on a wrong site, so it leaves out clusters of vacancies. This is diffusion through the perfect lattice, while in a real film grain boundaries are often much faster.", "definitions": "The migration barrier is the highest saddle of the lowest path found on which the guest can travel without end, over the defect's lowest form. The pair has to travel as a whole, so the vacancy must also get round the guest, or leave it and come back. A binding energy is positive where the two attract. The activation energies are the highest saddle over the lone guest on its site, with and without the cost of making the vacancy, and hold at low temperature while few guests are paired. But where a vacancy costs less than the binding energy, most guests on these sites are paired in equilibrium, so the one with equilibrium vacancies counts from the pair, and equals the migration barrier. Clusters aren't allowed for. A guest that prefers another sort of site has to pay that difference too. A removed host atom joins the host. A relaxation volume is by how much the defect would swell a free crystal, and directions are on the conventional cell's three axes.", "known_errors": "Against measurements, the main method's activation energies were 7% off on average (0.23 eV, and at worst 32% too low, for Pt in Pt) for self-diffusion in 9 metals, and 6% off on average (0.22 eV, and at worst 17% too high, for Al in Zr) for 14 solutes in Ni, W, Ti and Zr. Differences between guests in one host were off by 0.28 eV, which is 74% of their mean size, and 10 of the 11 over 0.3 eV had the right sign. That misses our mark for the differences. The barrier wasn't checked apart from the other terms. In tests, a final mesh 1.6 times as dense moved 9 barriers by 0.01 eV on average (0.4% of their size, and 0.03 eV at most), and 21 vacancies' formation energies by 0.03 eV on average (1.4% of their size, and 0.13 eV at most). Cells of twice the size moved 14 barriers by 0.09 eV on average (3.0% of their size, and 0.39 eV at most), and 12 vacancies' formation energies by 0.07 eV on average (2.3% of their size, and 0.29 eV at most). VASP in our DFT code's place moved 7 barriers by 0.01 eV on average (0.3% of their size, and 0.02 eV at most), and 4 vacancies' formation energies by 0.01 eV on average (0.3% of their size, and 0.02 eV at most). The search can miss a lower path or form. Of 53 routes that a test searched again, twice as hard and with other potentials, 4 ended with a saddle or a resting form over 0.1 eV lower, and 2 with one that much higher, by up to 23% of the barrier. Binding energies are less sure in proportion. The denser mesh moved 7 of them by 0.03 eV on average (9% of their size, and 0.06 eV at most), and the larger cells moved 10 by 0.04 eV (10%, and 0.14 eV at most).", "host": {"name": "Ta", "structure": "body-centred cubic", "space_group": "Im-3m (229)", "r²SCAN lattice constants, Å": [3.305, 3.305, 3.305], "r²SCAN bulk modulus, GPa": 201, "supercell": "108 sites, at least 14.02 Å from their images"}, "values": {"migration barrier, eV": {"r²SCAN": 0.95, "PBEsol": 0.86, "RPBE": 0.83, "optB86b-vdW": 0.85}, "vacancy's formation energy, eV": {"r²SCAN": 3.17, "PBEsol": 3.27, "RPBE": 2.95, "optB86b-vdW": 3.19}, "activation energy with equilibrium vacancies, eV": {"r²SCAN": 3.72, "PBEsol": 3.76, "RPBE": 3.41, "optB86b-vdW": 3.66}, "binding energy of the lowest pair, eV": {"r²SCAN": 0.4, "PBEsol": 0.38, "RPBE": 0.37, "optB86b-vdW": 0.37}, "activation energy at a fixed concentration of vacancies, eV": {"r²SCAN": 0.55, "PBEsol": 0.48, "RPBE": 0.46, "optB86b-vdW": 0.48}, "r²SCAN binding energy of a pair 4.67 Å apart, partly with the quicker settings, eV": 0.03, "the path's highest hop that moves the guest": {"in which": "the guest moves 2.75 Å", "its top over the lowest pair, eV": {"r²SCAN": 0.95, "PBEsol": 0.7, "RPBE": 0.74, "optB86b-vdW": 0.68}}, "directions": "That barrier is for travel in all three dimensions.", "agreement": "r²SCAN, PBEsol, RPBE and optB86b-vdW put the migration barrier from 0.83 to 0.95 eV, a spread of 13% of r²SCAN's value."}, "rates": {"about": "Each is log₁₀ of a rate in s⁻¹, as ν exp(−E/kT) with that functional's energy. ν is 4.1 THz, the frequency in a sine-shaped well of the limiting hop's r²SCAN height, length and mass. That leaves out the entropy and the number of equivalent hops, which can add two or more decades, and an error of 0.1 eV is 0.75 decades at 400 °C.", "one pair's passages over the highest saddle": {"100 °C": {"r²SCAN": -0.2, "PBEsol": 1.0, "RPBE": 1.4, "optB86b-vdW": 1.2}, "400 °C": {"r²SCAN": 5.5, "PBEsol": 6.2, "RPBE": 6.4, "optB86b-vdW": 6.3}, "800 °C": {"r²SCAN": 8.2, "PBEsol": 8.6, "RPBE": 8.7, "optB86b-vdW": 8.6}}, "one guest atom's, with equilibrium vacancies": {"100 °C": {"r²SCAN": -37.6, "PBEsol": -38.1, "RPBE": -33.5, "optB86b-vdW": -36.9}, "400 °C": {"r²SCAN": -15.2, "PBEsol": -15.5, "RPBE": -12.9, "optB86b-vdW": -14.8}, "800 °C": {"r²SCAN": -4.8, "PBEsol": -5.0, "RPBE": -3.4, "optB86b-vdW": -4.6}}}, "the lowest form, in r²SCAN": {"form": "The guest is on a site of Ta, 0.14 Å from its centre. Empty site: Ta (3.4 Å from the guest).", "guest's nearest atoms' distances, Å": {"Ta": [2.84, 2.84, 2.84, 2.84, 2.89, 2.89, 2.89, 2.89, 3.14, 3.25, 3.25, 3.25, 3.25]}, "guest's Bader charge, e": -0.15, "guest's Bader volume, Å³": 15.6, "guest's moment, μB": 0.0, "relaxation volume, Å³": -10.1, "atoms around the guest (x y z from it, Å)": "Ta -1.54 1.69 1.69; Ta -1.54 -1.69 1.69; Ta -1.54 1.69 -1.69; Ta -1.54 -1.69 -1.69; Ta 1.89 1.55 -1.55; Ta 1.89 -1.55 1.55; Ta 1.89 -1.55 -1.55; Ta 1.89 1.55 1.55; Ta -3.14 0.00 0.00; Ta 0.15 3.25 0.00; Ta 0.15 -3.25 0.00; Ta 0.15 0.00 -3.25; Ta 0.15 0.00 3.25"}, "the highest saddle, in r²SCAN": {"on a hop in which": "the guest moves 2.75 Å", "guest's nearest atoms' distances, Å": {"Ta": [2.78, 2.78, 2.78, 2.78, 2.78, 2.78, 3.44, 3.44, 3.44, 3.44, 3.45, 3.45]}, "guest's Bader charge, e": 0.09, "guest's Bader volume, Å³": 16.5, "guest's moment, μB": 0.0, "relaxation volume, Å³": -8.6, "atoms around the guest (x y z from it, Å)": "Ta -2.54 0.80 -0.80; Ta 2.54 -0.80 0.80; Ta -0.80 -0.80 -2.54; Ta 0.80 -2.54 -0.80; Ta -0.80 2.54 0.80; Ta 0.79 0.80 2.54; Ta 2.37 -0.74 -2.37; Ta -2.37 -2.38 -0.74; Ta 2.37 2.38 0.74; Ta -2.38 0.74 2.38; Ta -0.74 2.38 -2.38; Ta 0.74 -2.38 2.38"}, "path": {"about": "Energies here are r²SCAN's with the quicker settings, over form A, which is the lowest with the final ones. These hops can be repeated without end, and each round advances the guest by 1.65 Å along [0 1 0] on average.", "forms": {"A": {"energy, eV": 0.0, "form": "The guest is on a site of Ta, 0.14 Å from its centre. Empty site: Ta (3.4 Å from the guest)."}, "B": {"energy, eV": 0.2, "form": "The guest is on a site of Ta, 0.06 Å from its centre. Empty site: Ta (2.8 Å from the guest)."}}, "hops": [{"from": "A", "to": "B", "in which": "an atom of Ta moves 2.51 Å", "top, eV": 0.87}, {"from": "B", "to": "B", "in which": "the guest moves 2.75 Å", "top, eV": 0.92}, {"from": "B", "to": "A", "in which": "an atom of Ta moves 2.51 Å", "top, eV": 0.87}]}, "run_times": ["r²SCAN relaxation of the perfect supercell, in our DFT code (108 atoms): 93 s on 16 vCPUs (AMD EPYC).", "r²SCAN single points at the full cutoff, on the fine mesh with a search for lower electronic states, and on the coarse mesh, in our DFT code, 6 runs (107 to 108 atoms): 811 to 1,206 s each on 16 vCPUs (AMD EPYC, Intel Xeon).", "single points in PBEsol, RPBE, optB86b-vdW, in our DFT code, 4 runs (107 to 108 atoms): 147 to 990 s each on 8 vCPUs (AMD EPYC, Intel Xeon).", "relaxations of a reference crystal or molecule in each functional, in our DFT code, 4 runs (1 to 4 atoms): 5 to 11 s each on 8 vCPUs (AMD EPYC).", "a search for forms and paths with the learned potential PET-OMat-S 1.0, which only proposes structures (107 atoms): 341 s on 8 vCPUs (AMD EPYC).", "a stretch of the search for the lowest path, which is many r²SCAN relaxations and elastic bands, in our DFT code (107 atoms): 1,410 s on 16 vCPUs (AMD EPYC).", "a search for single sites' forms with the learned potential PET-OMat-S 1.0, which only proposes structures, 2 runs (107 to 108 atoms): 46 to 107 s each on 4 vCPUs (AMD EPYC).", "r²SCAN relaxations of one site, in our DFT code, 2 runs (107 to 108 atoms): 90 to 155 s each on 8 vCPUs (AMD EPYC)."]}